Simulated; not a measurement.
{"property": "XPS core-level shifts at a defect", "host": "Hf₀.₅Zr₀.₅O₂ in hafnia's polar orthorhombic form, with Hf and Zr in alternate (001) planes", "formula": "HfZrO4", "space_group": "Pc", "defect": "N on a site of O next to W on a site of Hf", "symbol": "N_O–W_Hf(+3)", "charge": 3, "series": ["Core-level shifts of N in Hf₀.₅Zr₀.₅O₂ in hafnia's polar orthorhombic form, with Hf and Zr in alternate (001) planes", "Core-level shifts of W in Hf₀.₅Zr₀.₅O₂ in hafnia's polar orthorhombic form, with Hf and Zr in alternate (001) planes", "Core-level shifts of the host's atoms around a guest on a site of O next to W on a site of Hf in Hf₀.₅Zr₀.₅O₂ in hafnia's polar orthorhombic form, with Hf and Zr in alternate (001) planes"], "method": "Every value is calculated by DFT, and not measured, in the plane-wave PAW program VASP 6.6.1. The cell has 144 sites, on a lattice from r²SCAN in our DFT code, with one mean-value k-point, a cutoff of 410 eV and the PAW files Hf_sv_GW, N, O, W_sv and Zr_sv. The start is the lowest state of this charge in an earlier search of many sites, shapes and spins, in r²SCAN and HSE06. Its relaxation is in the meta-GGA r²SCAN, as a closed shell. That state's bonds, charges and core levels are used to choose at most three atoms, within 5.5 Å of the defect. On that structure, r²SCAN, the screened hybrid HSE06 and the GGA PBEsol give each one's binding energy as the difference of two total energies (ΔSCF), without and with a whole core hole. Its electron leaves the cell, the valence electrons relax, and the atoms and the other core electrons are held. The hole has no spin, and there is no spin–orbit coupling. Such an energy holds a constant of the PAW file, so only its shift is given, from a reference in the same supercell. Our own code aligns each cell with the perfect one by its far atoms' core levels, and takes out the potential of a charged defect's images, as Kumagai and Oba's point charges (Phys. Rev. B 89, 195205) in the crystal's calculated static permittivity. Bader charges are from critic2, with the smooth valence density summed in the whole density's basins, so they can differ from all-electron ones. The warm-ups start from neutral atoms' density, which in a charged cell draws a harmless warning from VASP's mixer (BRMIX).", "definitions": "A positive shift is to a higher binding energy. It's that between two peaks of one sample, with one Fermi level, in the limit of few defects. A defect that moves the Fermi level also moves all the peaks together, which isn't counted. A charged defect's own potential is counted, with no screening by free carriers or by a nearby defect of the other sign. The initial-state part is from the Kohn–Sham core level in the ground state, and the screening part is the rest, which is negative where the electrons screen the hole better than at the reference. The final state is the one that an SCF with a closed shell reached, and there are no satellites, widths or intensities. Few atoms lie beside a dilute defect, so a shift doesn't show that its peak could be seen. A small v is a vacancy.", "lab_check": "This method missed its lab check, whose mark was a mean miss of 25%. On 36 shifts of a host's atom with one or two known bonds changed, r²SCAN's mean miss was 0.63 eV, or 56% of the measured shifts' mean size (59% in HSE06 and 52% in PBEsol). Of the 34 that were measured at 0.3 eV or more, it gave 33 the right sign and 1 almost no shift, but it gave the smaller shift of Si–H in silicon the wrong sign. All are lines of O, C, Si, Ge or As, so no metal's line was checked, and none was measured at a lone defect in a bulk crystal. They are of the same bond at a surface, at an interface or in a film, where its strain, screening and charge differ. Our shift was too large in 13 of the 14 where our defect was charged (mostly O–H), and too small in 15 of the 22 where it was neutral. On 6 shifts between two forms of a guest, mostly in heavily doped or implanted samples, r²SCAN's mean miss was 2.55 eV (89%), with every sign right. Most of that miss is from two shifts in SiO₂ between forms of opposite charge, which it made about 2.5 times too large.", "known_error": "In our tests in r²SCAN, a cell about twice as large moved 35 shifts at 16 charged defects by a mean 0.02 eV (1.5% of their mean size) and at most 0.08, and 12 shifts at 6 neutral ones by a mean 0.04 eV (6%) and at most 0.15, at a deep defect in silicon. A cutoff of 600 eV with harder PAW files for the light elements moved 20 shifts by a mean 0.01 eV (0.7%). Like atoms' core levels in the perfect cells differ by up to 0.04 eV, and mostly by under 0.01, so a shift of under 0.1 eV means little. Searching 61 defects again, with three times the random moves, found a lower state at 7 of their 183 stable charges (4%).", "lines": [{"line": "N 1s", "atom": "N1", "which": "the defect's own N", "neighbours_in_r²SCAN": "1 O at 1.47 Å, 1 W at 1.86 Å and 1 Zr at 2.31 Å", "Bader_charge_in_r²SCAN_e": -0.66, "against": "the line of N_O(-1) in the same crystal", "shift_eV": {"r²SCAN": 4.08, "HSE06": 4.2, "PBEsol": 3.85}, "agreement_between_methods": "The three methods agree on the sign. They span 0.35 eV, or 9% of their mean size.", "parts_in_r²SCAN_eV": {"initial_state": 4.09, "screening": -0.01}, "alignment_and_images_included_in_r²SCAN_eV": 0.55, "reference_sites_in_r²SCAN": [{"neighbours": "2 Hf at 2.09 to 2.18 Å, 2 Zr at 2.10 to 2.17 Å and 4 O at 2.57 to 2.69 Å", "Bader_charge_e": -1.66}]}, {"line": "W 4f", "atom": "W2", "which": "the defect's own W", "neighbours_in_r²SCAN": "1 N at 1.86 Å and 6 O at 1.90 to 2.22 Å", "Bader_charge_in_r²SCAN_e": 2.85, "against": "the line of W_Hf(+2) in the same crystal", "shift_eV": {"r²SCAN": -0.65, "HSE06": -0.76, "PBEsol": -0.59}, "agreement_between_methods": "The three methods agree on the sign. They span 0.17 eV, or 26% of their mean size.", "parts_in_r²SCAN_eV": {"initial_state": -0.64, "screening": -0.01}, "alignment_and_images_included_in_r²SCAN_eV": 0.15, "reference_sites_in_r²SCAN": [{"neighbours": "7 O at 1.84 to 2.19 Å", "Bader_charge_e": 3.06}]}, {"line": "O 1s", "atom": "O3", "which": "the O whose bonds the defect changes most, or one of several such, which is on or near a site of its own, 1.5 Å from the nearest part of the defect", "neighbours_in_r²SCAN": "1 N at 1.47 Å, 1 Hf at 2.20 Å, 1 W at 2.22 Å and 1 Zr at 2.41 Å", "Bader_charge_in_r²SCAN_e": -0.88, "against": "the line of O on the same kind of site in the perfect crystal", "shift_eV": {"r²SCAN": 3.03, "HSE06": 3.13, "PBEsol": 2.98}, "shift_from_the_mean_line_of_all_its_sites_eV": {"r²SCAN": 2.81, "HSE06": 2.89, "PBEsol": 2.75}, "agreement_between_methods": "The three methods agree on the sign. They span 0.15 eV, or 5% of their mean size.", "parts_in_r²SCAN_eV": {"initial_state": 3.18, "screening": -0.15}, "alignment_and_images_included_in_r²SCAN_eV": 0.41, "reference_sites_in_r²SCAN": [{"share": 0.25, "neighbours": "2 Hf at 2.12 to 2.24 Å and 2 Zr at 2.15 to 2.26 Å", "Bader_charge_e": -1.34, "shift_from_the_mean_eV": 0.21}, {"share": 0.25, "neighbours": "2 Hf at 2.13 to 2.25 Å and 2 Zr at 2.13 to 2.26 Å", "Bader_charge_e": -1.34, "shift_from_the_mean_eV": 0.23}, {"is_this_atom's": true, "share": 0.25, "neighbours": "2 Hf at 2.04 to 2.13 Å and 1 Zr at 2.17 Å", "Bader_charge_e": -1.32, "shift_from_the_mean_eV": -0.22}, {"share": 0.25, "neighbours": "2 Zr at 2.04 to 2.16 Å and 1 Hf at 2.13 Å", "Bader_charge_e": -1.32, "shift_from_the_mean_eV": -0.22}]}], "structure_in_r²SCAN": {"shape": "One N lies between the sites, with 1 O at 1.47 Å, 1 W at 1.86 Å and 1 Zr at 2.31 Å. One W lies 0.30 Å from a 7-fold site of Hf, with 1 N at 1.86 Å and 6 O at 1.90 to 2.22 Å. Those two atoms are 1.86 Å apart. The site of O that holds N is of kind 3 of 4, which has 2 Hf at 2.04 to 2.13 Å and 1 Zr at 2.17 Å in the perfect crystal.", "largest_force_eV_per_Å": 0.03, "triplet_above_the_closed_shell_at_this_structure_and_k_point_eV": 2.44, "nearest_and_most_shifted_atoms": {"columns": "atom, x, y and z (Å from the defect's middle), Bader charge (e), and initial-state shift (eV; Hf 4f, N 1s, O 1s, W 4f and Zr 3d) from its own site in the perfect crystal, or for one of the defect's own atoms from its reference", "rows": ["N1 0.014 0.780 -0.509 -0.66 +4.09", "W2 -0.014 -0.779 0.510 +2.85 -0.64", "O3 1.466 0.625 -0.362 -0.88 +3.18", "O4 -1.315 -1.574 1.650 -1.23 +1.35", "O5 1.008 -1.822 -0.828 -1.25 +1.16", "O6 0.476 0.337 2.106 -1.24 +0.98", "O7 1.278 -1.883 1.590 -1.26 +1.17", "O8 -1.533 -1.419 -0.751 -1.28 +0.92", "Zr9 -0.237 2.206 -2.311 +2.66 +0.30", "O10 0.617 0.500 -3.016 -1.29 +0.31", "O11 1.088 3.179 -0.935 -1.33 +0.47", "O12 -1.559 3.298 -0.893 -1.35 +0.59", "O13 -2.022 1.163 -2.903 -1.32 +0.44", "O14 -2.050 1.115 2.041 -1.32 +0.55", "Hf15 2.687 2.300 0.370 +2.66 +0.50", "Zr16 2.352 -0.526 -2.282 +2.67 +0.58", "Zr17 -0.339 2.156 2.886 +2.70 +0.66"]}, "references": {"N_O(-1)": "One N lies on a 4-fold site of O, with 2 Hf at 2.09 to 2.18 Å, 2 Zr at 2.10 to 2.17 Å and 4 O at 2.57 to 2.69 Å. The site of O that holds N is of kind 1 of 4, which has 2 Hf at 2.12 to 2.24 Å and 2 Zr at 2.15 to 2.26 Å in the perfect crystal.", "W_Hf(+2)": "One W lies on a 7-fold site of Hf, with 7 O at 1.84 to 2.19 Å."}, "primitive_cell_Å": ["0.0000 5.0511 0.0000", "-0.0077 0.0000 5.0781", "5.2654 0.0000 -0.0080"], "supercell_matrix": [[-2, 1, -1], [1, -2, -1], [-1, -2, 1]], "nearest_image_Å": 12.5}, "run_times": ["r²SCAN relaxation in VASP, with core levels and a triplet's single point, 3 runs (144 atoms): 1,136 to 1,362 s each on 16 vCPUs (AMD EPYC, Intel Xeon).", "r²SCAN relaxation of the perfect cell in VASP, with core levels (144 atoms): 748 s on 16 vCPUs (AMD EPYC).", "r²SCAN single point in VASP, and its Bader charges in critic2, 4 runs (144 atoms): 236 to 322 s each on 16 vCPUs (AMD EPYC, Intel Xeon).", "r²SCAN single points without a core hole and with each, in VASP, from a semilocal warm-up, 4 runs (144 atoms): 450 to 1,071 s each on 16 vCPUs (AMD EPYC, Intel Xeon).", "HSE06 single point without a core hole, in VASP, from a semilocal warm-up, 4 runs (144 atoms): 1,276 to 1,847 s each on 16 vCPUs (AMD EPYC, Intel Xeon).", "HSE06 single point with a core hole, in VASP, from a semilocal warm-up, 9 runs (144 atoms): 953 to 1,629 s each on 16 vCPUs (AMD EPYC, Intel Xeon).", "PBEsol single points without a core hole and with each, in VASP, from a semilocal warm-up, 4 runs (144 atoms): 316 to 459 s each on 16 vCPUs (AMD EPYC, Intel Xeon).", "PBEsol single point without a core hole, in VASP, from a semilocal warm-up (144 atoms): 122 s on 16 vCPUs (AMD EPYC)."]}